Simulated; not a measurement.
{"formula": "CaS", "space_group": "Fm-3m", "property": "the optical frequencies, with the atoms that move in each", "method": {"name": "lattice dynamics at Γ, starting from the crystal as relaxed in vdW-DF3-opt2", "program": "VASP 6.6.1", "run_in": "vdW-DF3-opt2", "as_run": ["VASP calculated the vibrations at Γ from displacements in vdW-DF3-opt2, for the relaxed crystal."], "in_general": "The harmonic frequencies at the zone centre of the primitive cell are calculated in the ground state's own method and magnetic order, for a metal or an insulator. They leave out the longitudinal shift, anharmonicity and the rest of the zone, so they can't show that a crystal is stable. Against 15 or more crystals' measurements, r²SCAN's and HSE06's highest frequency was typically 2 or 3% off, more if soft. Our DFT code gives the force constants, or VASP the forces on displaced atoms, from which our own scripts take them. The scripts impose the crystal's symmetry and the acoustic sum rule, and find the modes."}, "notes": ["VASP calculated the vibrations at Γ from displacements in vdW-DF3-opt2, for the relaxed crystal."], "structure": {"cell": {"a": 5.645}, "sites": [["Ca", "4a", 0, 0, 0], ["S", "4b", 0.5, 0.5, 0.5]], "relaxed_in": "vdW-DF3-opt2", "starting_structure": "a measured one from the Crystallography Open Database"}, "values": {"lowest_optical_vibration_at_Γ_in_cm⁻¹": 234, "highest_vibration_at_Γ_without_the_longitudinal_shift_in_cm⁻¹": 234}, "notes_on_the_results": {"notes": ["Optical vibrations at Γ in cm⁻¹: 234 (×3). Its kinetic energy is 56% S and 44% Ca. In a polar crystal these are the transverse frequencies.", "Each element's frequency in cm⁻¹, if one of its atoms moved in every primitive cell, all in step, with the other atoms held, as a root mean square over sites and directions: Ca 156 and S 174. That leaves out the forces between an atom and its own copies, the nearest 4.0 Å away, so an atom that moved alone could be far faster. The root mean square of all the frequencies at Γ, with the three acoustic ones as zero, is 165 cm⁻¹."]}, "run_times": {"this_calculation": ["VASP, vdW-DF3-opt2 forces in one displaced cell for Γ phonons, 2 runs (2 atoms, 6×6×6 k-mesh): 20 to 23 s each on 16 vCPUs."]}}